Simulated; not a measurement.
{"formula": "C10H21Cl2N3OPt", "space_group": "P-1", "property": "Bader charges", "method": {"name": "r²SCAN+rVV10, with Bader's analysis of the density", "program": "our DFT code", "known_error": "In our tests on over 100 crystals, our DFT code's and VASP's mean charges of an element differed by 0.01 e in the median, and by about 0.3 e at most, in perchlorates, where our DFT code's match a calculation with all the electrons."}, "notes": ["Sites are numbered by element in the order of the structure's list, and are given only where an element's atoms differ by 0.05 e or more.", "A Bader charge is not an oxidation state: in a salt it's usually smaller, and in an alloy it also counts how the atoms share the space.", "Our own script averages the atoms' charges, and gives any maximum of the density on a bond between two like atoms of a non-metal or metalloid to those atoms.", "The values leave out spin–orbit coupling.", "The remaining notes are on the crystal's structure and ground state.", "In a crystal of molecules, the gap in r²SCAN+rVV10 was typically 35 to 45% narrower than by G₀W₀ in our tests.", "With spin–orbit coupling a gap in r²SCAN+rVV10 is usually too narrow, so it needn't be nearer the real one than the gap without."], "caution": "The crystal's structure or ground state is in some doubt; see the notes after the results.", "values": {"mean_charges_e": {"N": -1.12, "H": 0.09, "Pt": 0.62, "C": 0.34, "O": -1.26, "Cl": -0.58}, "charges_of_unlike_sites_e": {"N1": -1.03, "N2": -1.03, "N3": -1.3, "H1": 0.06, "H2": 0.04, "H3": 0.08, "H4": 0.46, "H5": 0.44, "H6": 0.04, "H7": 0.06, "H8": 0.02, "H9": 0.06, "H10": 0.04, "H11": 0.06, "H12": 0.04, "H13": 0.03, "H14": 0.05, "H15": 0.06, "H16": 0.05, "H17": 0.08, "H18": 0.03, "H19": 0.03, "H20": 0.02, "H21": 0.02, "C1": 1.5, "C2": 0.29, "C3": 0.29, "C4": 0.04, "C5": 0.3, "C6": 0.35, "C7": 0.29, "C8": 0.28, "C9": -0.01, "C10": 0.03}, "mean_basin_volumes_Å3": {"N": 9.8, "H": 6.2, "Pt": 20.9, "C": 7.7, "O": 17.9, "Cl": 30.6}}, "structure": {"cell": {"a": 6.174, "b": 6.822, "c": 16.41, "alpha": 84.43, "beta": 100.76, "gamma": 92.16}, "sites": [["N", "2i", 0.1984, 0.2064, 0.2366], ["N", "2i", 0.2577, 0.1681, 0.4092], ["N", "2i", 0.2049, 0.7528, 0.0081], ["H", "2i", -0.0265, 0.6094, 0.5985], ["H", "2i", 0.0327, 0.5763, 0.762], ["H", "2i", 0.0594, 0.1919, 0.9396], ["H", "2i", 0.1337, 0.1769, 0.1766], ["H", "2i", 0.2204, 0.1071, 0.4646], ["H", "2i", 0.1924, 0.5044, 0.1899], ["H", "2i", 0.2239, 0.6439, 0.323], ["H", "2i", 0.291, 0.4459, 0.4569], ["H", "2i", 0.2686, 0.8294, 0.1302], ["H", "2i", 0.2244, 0.5505, 0.9212], ["H", "2i", 0.2429, 0.8029, 0.8834], ["H", "2i", 0.2636, 0.7751, 0.6663], ["H", "2i", 0.4558, 0.6589, 0.1076], ["H", "2i", 0.4731, 0.9111, 0.0711], ["H", "2i", 0.4705, 0.0233, 0.2455], ["H", "2i", 0.5244, -0.0155, 0.4102], ["H", "2i", 0.4696, 0.6921, 0.953], ["H", "2i", 0.5007, 0.2634, 0.1968], ["H", "2i", 0.5953, 0.2004, 0.4632], ["H", "2i", 0.3924, 0.4691, 0.6145], ["H", "2i", 0.428, 0.4441, 0.7233], ["Pt", "2i", -0.068, 0.9821, 0.6809], ["C", "2i", 0.0123, 0.2321, -0.0027], ["C", "2i", 0.1455, 0.4149, 0.2432], ["C", "2i", 0.2021, 0.3807, 0.4014], ["C", "2i", 0.2682, 0.4898, 0.324], ["C", "2i", 0.2902, 0.6957, 0.9372], ["C", "2i", 0.3594, 0.7899, 0.0833], ["C", "2i", 0.4409, 0.1788, 0.2487], ["C", "2i", 0.4953, 0.1419, 0.4078], ["C", "2i", 0.5164, 0.4711, 0.3293], ["C", "2i", 0.5606, 0.2522, 0.3303], ["O", "2i", 0.1505, 0.2599, 0.0604], ["Cl", "2i", 0.0532, 0.1937, 0.5781], ["Cl", "2i", 0.1355, 0.144, 0.7891]], "relaxed_in": "r²SCAN+rVV10", "starting_structure": "a measured one from the Crystallography Open Database"}, "ground_state": {"method": "r²SCAN+rVV10", "program": "our DFT code", "energy_above_hull_meV_per_atom": 143, "magnetic_order": "none"}, "notes_on_the_results": {"notes": ["The remaining notes are on the crystal's structure and ground state.", "The crystal's relaxation moved far from the starting structure.", "Its volume ends 7% smaller than in the measured structure from which it began. The calculation leaves out thermal and zero-point expansion."]}, "run_times": {"this_property": ["Our DFT code, r²SCAN+rVV10 single point with Bader charges (76 atoms, 60 k-points): 72 s on 16 vCPUs (Intel Xeon)."]}}